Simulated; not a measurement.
{"series": "A molecule breaks one of a surface atom's bonds (the etchant: H₂O; the surface: Si₀.₅Ge₀.₅(100)-(2×1), with one H on each dimer atom; the site: 4; the bond: to *Ge (a back bond); the atom's end groups: (OH); the atom's bonds to the solid: 3)", "what_changes": "the proton's relay", "about": "These values are gathered from the members' own records, and the series may have further members that aren't given here. A pair of members is compared in the methods that have both. The methods disagree on it if two put it in opposite orders, each by more than any stated margin, and it's otherwise too close to tell if one is within that margin. Signs are counted likewise. A percentage is null where the mean size is within the margin. Agreement between methods doesn't show that they're right.", "quantities": [{"quantity": "the barrier from the lowest earlier minimum on the surface to the saddle, in eV", "methods_and_checks": ["Plane-wave PAW DFT on slabs in VASP 6.6.1, with no zero-point terms. A learned potential proposed the structures, r²SCAN+rVV10 converged them, and any other method is a single point on those. Where 17 saddles from the same search were set against experiments, mostly for small molecules on silicon and metals, r²SCAN+rVV10's energy from the gas was off by 0.38 eV on average (70% of their mean size), and too low in 16. Against seven measured activation energies of eliminations from silanes, halodisilanes and germanes in the gas, r²SCAN+rVV10 with zero-point terms was off by 0.18 eV on average (8%), and missed our mark on the changes between like reactions (0.28 eV off, or about 100% of their mean size). On those molecules ωB97M-V (7%) and CCSD(T) (5%) met our marks. The highest step of one atom's removal didn't predict the measured activation energies of eight whole etches of Si and SiO₂, and missed our mark. Three of those, all by halogens or their atoms, had a stage for which no path to a stable product was found, and the other five were off by 0.8 eV on average (about 80%). These checks, and any counts of repeated searches, are from calculations in our DFT code, another code. The quickest 26 of 28 steps that were searched afresh in both codes had the same sort of outcome, though in one a search found only a part of the path. Their r²SCAN+rVV10 barriers and other energies differed by a mean 0.018 eV (under 2%), and by at most 0.05 eV but for two reaction energies (0.13 and 0.28 eV), whose searches probably found different products. The other 2 weren't compared. RPBE has no dispersion term, so can put a state that dispersion binds, as it does a large adsorbed molecule, far too high. The methods' agreement is therefore also counted without it. A value “on a cluster” is a hybrid's on the slab, corrected to the named method on a cluster that is cut from it, and so isn't independent of that hybrid's."], "members": [{"member": "H₂O", "note": "Its own record lists a doubt.", "r²SCAN+rVV10": 1.4, "HSE06-D3(BJ)": 1.57, "rev-vdW-DF2": 1.34, "RPBE": 1.69, "ωB97M-V on a cluster": 1.6}, {"member": "none", "note": "Its own record lists a doubt.", "r²SCAN+rVV10": 1.42, "HSE06-D3(BJ)": 1.49, "rev-vdW-DF2": 1.37, "RPBE": 1.54, "ωB97M-V on a cluster": 1.49}], "agreement": {"margin": 0.03, "all methods but RPBE and ωB97M-V on a cluster": {"on_each_member's_sign": {"agree": 2, "disagree": 0}, "on_each_pair's_order": {"agree": 0, "disagree": 0, "too_close_to_tell": 1}}, "all methods": {"on_each_member's_sign": {"agree": 2, "disagree": 0}, "on_each_pair's_order": {"agree": 0, "disagree": 0, "too_close_to_tell": 1}}, "HSE06-D3(BJ) against r²SCAN+rVV10": {"on_each_member's_sign": {"agree": 2, "disagree": 0}, "on_each_pair's_order": {"agree": 0, "disagree": 0, "too_close_to_tell": 1}, "mean_difference": 0.12, "mean_absolute_difference_as_percent_of_the_mean_size": 8.5, "mean_absolute_difference_in_changes_between_members_as_percent_of_their_mean_size": null}, "rev-vdW-DF2 against r²SCAN+rVV10": {"on_each_member's_sign": {"agree": 2, "disagree": 0}, "on_each_pair's_order": {"agree": 0, "disagree": 0, "too_close_to_tell": 1}, "mean_difference": -0.055, "mean_absolute_difference_as_percent_of_the_mean_size": 3.9, "mean_absolute_difference_in_changes_between_members_as_percent_of_their_mean_size": null}, "RPBE against r²SCAN+rVV10": {"on_each_member's_sign": {"agree": 2, "disagree": 0}, "on_each_pair's_order": {"agree": 0, "disagree": 0, "too_close_to_tell": 1}, "mean_difference": 0.205, "mean_absolute_difference_as_percent_of_the_mean_size": 14.5, "mean_absolute_difference_in_changes_between_members_as_percent_of_their_mean_size": null}, "ωB97M-V on a cluster against r²SCAN+rVV10": {"on_each_member's_sign": {"agree": 2, "disagree": 0}, "on_each_pair's_order": {"agree": 0, "disagree": 0, "too_close_to_tell": 1}, "mean_difference": 0.135, "mean_absolute_difference_as_percent_of_the_mean_size": 9.6, "mean_absolute_difference_in_changes_between_members_as_percent_of_their_mean_size": null}}}, {"quantity": "the largest rise on the whole way from the reactants to the products, any desorption included, in eV", "methods_and_checks": ["Plane-wave PAW DFT on slabs in VASP 6.6.1, with no zero-point terms. A learned potential proposed the structures, r²SCAN+rVV10 converged them, and any other method is a single point on those. Where 17 saddles from the same search were set against experiments, mostly for small molecules on silicon and metals, r²SCAN+rVV10's energy from the gas was off by 0.38 eV on average (70% of their mean size), and too low in 16. Against seven measured activation energies of eliminations from silanes, halodisilanes and germanes in the gas, r²SCAN+rVV10 with zero-point terms was off by 0.18 eV on average (8%), and missed our mark on the changes between like reactions (0.28 eV off, or about 100% of their mean size). On those molecules ωB97M-V (7%) and CCSD(T) (5%) met our marks. The highest step of one atom's removal didn't predict the measured activation energies of eight whole etches of Si and SiO₂, and missed our mark. Three of those, all by halogens or their atoms, had a stage for which no path to a stable product was found, and the other five were off by 0.8 eV on average (about 80%). These checks, and any counts of repeated searches, are from calculations in our DFT code, another code. The quickest 26 of 28 steps that were searched afresh in both codes had the same sort of outcome, though in one a search found only a part of the path. Their r²SCAN+rVV10 barriers and other energies differed by a mean 0.018 eV (under 2%), and by at most 0.05 eV but for two reaction energies (0.13 and 0.28 eV), whose searches probably found different products. The other 2 weren't compared. RPBE has no dispersion term, so can put a state that dispersion binds, as it does a large adsorbed molecule, far too high. The methods' agreement is therefore also counted without it. A value “on a cluster” is a hybrid's on the slab, corrected to the named method on a cluster that is cut from it, and so isn't independent of that hybrid's."], "members": [{"member": "H₂O", "note": "Its own record lists a doubt.", "r²SCAN+rVV10": 1.4, "HSE06-D3(BJ)": 1.57, "rev-vdW-DF2": 1.34, "RPBE": 1.69, "ωB97M-V on a cluster": 1.6}, {"member": "none", "note": "Its own record lists a doubt.", "r²SCAN+rVV10": 1.42, "HSE06-D3(BJ)": 1.49, "rev-vdW-DF2": 1.37, "RPBE": 1.54, "ωB97M-V on a cluster": 1.49}], "agreement": {"margin": 0.03, "all methods but RPBE and ωB97M-V on a cluster": {"on_each_member's_sign": {"agree": 2, "disagree": 0}, "on_each_pair's_order": {"agree": 0, "disagree": 0, "too_close_to_tell": 1}}, "all methods": {"on_each_member's_sign": {"agree": 2, "disagree": 0}, "on_each_pair's_order": {"agree": 0, "disagree": 0, "too_close_to_tell": 1}}, "HSE06-D3(BJ) against r²SCAN+rVV10": {"on_each_member's_sign": {"agree": 2, "disagree": 0}, "on_each_pair's_order": {"agree": 0, "disagree": 0, "too_close_to_tell": 1}, "mean_difference": 0.12, "mean_absolute_difference_as_percent_of_the_mean_size": 8.5, "mean_absolute_difference_in_changes_between_members_as_percent_of_their_mean_size": null}, "rev-vdW-DF2 against r²SCAN+rVV10": {"on_each_member's_sign": {"agree": 2, "disagree": 0}, "on_each_pair's_order": {"agree": 0, "disagree": 0, "too_close_to_tell": 1}, "mean_difference": -0.055, "mean_absolute_difference_as_percent_of_the_mean_size": 3.9, "mean_absolute_difference_in_changes_between_members_as_percent_of_their_mean_size": null}, "RPBE against r²SCAN+rVV10": {"on_each_member's_sign": {"agree": 2, "disagree": 0}, "on_each_pair's_order": {"agree": 0, "disagree": 0, "too_close_to_tell": 1}, "mean_difference": 0.205, "mean_absolute_difference_as_percent_of_the_mean_size": 14.5, "mean_absolute_difference_in_changes_between_members_as_percent_of_their_mean_size": null}, "ωB97M-V on a cluster against r²SCAN+rVV10": {"on_each_member's_sign": {"agree": 2, "disagree": 0}, "on_each_pair's_order": {"agree": 0, "disagree": 0, "too_close_to_tell": 1}, "mean_difference": 0.135, "mean_absolute_difference_as_percent_of_the_mean_size": 9.6, "mean_absolute_difference_in_changes_between_members_as_percent_of_their_mean_size": null}}}, {"quantity": "the saddle's energy from the gas, in eV", "methods_and_checks": ["Plane-wave PAW DFT on slabs in VASP 6.6.1, with no zero-point terms. A learned potential proposed the structures, r²SCAN+rVV10 converged them, and any other method is a single point on those. Where 17 saddles from the same search were set against experiments, mostly for small molecules on silicon and metals, r²SCAN+rVV10's energy from the gas was off by 0.38 eV on average (70% of their mean size), and too low in 16. Against seven measured activation energies of eliminations from silanes, halodisilanes and germanes in the gas, r²SCAN+rVV10 with zero-point terms was off by 0.18 eV on average (8%), and missed our mark on the changes between like reactions (0.28 eV off, or about 100% of their mean size). On those molecules ωB97M-V (7%) and CCSD(T) (5%) met our marks. The highest step of one atom's removal didn't predict the measured activation energies of eight whole etches of Si and SiO₂, and missed our mark. Three of those, all by halogens or their atoms, had a stage for which no path to a stable product was found, and the other five were off by 0.8 eV on average (about 80%). These checks, and any counts of repeated searches, are from calculations in our DFT code, another code. The quickest 26 of 28 steps that were searched afresh in both codes had the same sort of outcome, though in one a search found only a part of the path. Their r²SCAN+rVV10 barriers and other energies differed by a mean 0.018 eV (under 2%), and by at most 0.05 eV but for two reaction energies (0.13 and 0.28 eV), whose searches probably found different products. The other 2 weren't compared. RPBE has no dispersion term, so can put a state that dispersion binds, as it does a large adsorbed molecule, far too high. The methods' agreement is therefore also counted without it. A value “on a cluster” is a hybrid's on the slab, corrected to the named method on a cluster that is cut from it, and so isn't independent of that hybrid's."], "members": [{"member": "H₂O", "note": "Its own record lists a doubt.", "r²SCAN+rVV10": 0.39, "HSE06-D3(BJ)": 0.66, "rev-vdW-DF2": 0.43, "RPBE": 1.39, "ωB97M-V on a cluster": 0.71}, {"member": "none", "note": "Its own record lists a doubt.", "r²SCAN+rVV10": 0.89, "HSE06-D3(BJ)": 0.99, "rev-vdW-DF2": 0.88, "RPBE": 1.38, "ωB97M-V on a cluster": 1.01}], "agreement": {"margin": 0.03, "all methods but RPBE and ωB97M-V on a cluster": {"on_each_member's_sign": {"agree": 2, "disagree": 0}, "on_each_pair's_order": {"agree": 1, "disagree": 0}}, "all methods": {"on_each_member's_sign": {"agree": 2, "disagree": 0}, "on_each_pair's_order": {"agree": 0, "disagree": 0, "too_close_to_tell": 1}}, "HSE06-D3(BJ) against r²SCAN+rVV10": {"on_each_member's_sign": {"agree": 2, "disagree": 0}, "on_each_pair's_order": {"agree": 1, "disagree": 0}, "mean_difference": 0.185, "mean_absolute_difference_as_percent_of_the_mean_size": 28.9, "mean_absolute_difference_in_changes_between_members_as_percent_of_their_mean_size": 34.0}, "rev-vdW-DF2 against r²SCAN+rVV10": {"on_each_member's_sign": {"agree": 2, "disagree": 0}, "on_each_pair's_order": {"agree": 1, "disagree": 0}, "mean_difference": 0.015, "mean_absolute_difference_as_percent_of_the_mean_size": 3.9, "mean_absolute_difference_in_changes_between_members_as_percent_of_their_mean_size": 10.0}, "RPBE against r²SCAN+rVV10": {"on_each_member's_sign": {"agree": 2, "disagree": 0}, "on_each_pair's_order": {"agree": 0, "disagree": 0, "too_close_to_tell": 1}, "mean_difference": 0.745, "mean_absolute_difference_as_percent_of_the_mean_size": 116.4, "mean_absolute_difference_in_changes_between_members_as_percent_of_their_mean_size": 102.0}, "ωB97M-V on a cluster against r²SCAN+rVV10": {"on_each_member's_sign": {"agree": 2, "disagree": 0}, "on_each_pair's_order": {"agree": 1, "disagree": 0}, "mean_difference": 0.22, "mean_absolute_difference_as_percent_of_the_mean_size": 34.4, "mean_absolute_difference_in_changes_between_members_as_percent_of_their_mean_size": 40.0}}}, {"quantity": "the adsorption energy, in eV", "methods_and_checks": ["Plane-wave PAW DFT on slabs in VASP 6.6.1, with no zero-point terms. A learned potential proposed the structures, r²SCAN+rVV10 converged them, and any other method is a single point on those. Where 17 saddles from the same search were set against experiments, mostly for small molecules on silicon and metals, r²SCAN+rVV10's energy from the gas was off by 0.38 eV on average (70% of their mean size), and too low in 16. Against seven measured activation energies of eliminations from silanes, halodisilanes and germanes in the gas, r²SCAN+rVV10 with zero-point terms was off by 0.18 eV on average (8%), and missed our mark on the changes between like reactions (0.28 eV off, or about 100% of their mean size). On those molecules ωB97M-V (7%) and CCSD(T) (5%) met our marks. The highest step of one atom's removal didn't predict the measured activation energies of eight whole etches of Si and SiO₂, and missed our mark. Three of those, all by halogens or their atoms, had a stage for which no path to a stable product was found, and the other five were off by 0.8 eV on average (about 80%). These checks, and any counts of repeated searches, are from calculations in our DFT code, another code. The quickest 26 of 28 steps that were searched afresh in both codes had the same sort of outcome, though in one a search found only a part of the path. Their r²SCAN+rVV10 barriers and other energies differed by a mean 0.018 eV (under 2%), and by at most 0.05 eV but for two reaction energies (0.13 and 0.28 eV), whose searches probably found different products. The other 2 weren't compared. RPBE has no dispersion term, so can put a state that dispersion binds, as it does a large adsorbed molecule, far too high. The methods' agreement is therefore also counted without it. A value “on a cluster” is a hybrid's on the slab, corrected to the named method on a cluster that is cut from it, and so isn't independent of that hybrid's."], "members": [{"member": "H₂O", "note": "Its own record lists a doubt.", "r²SCAN+rVV10": -1.01, "HSE06-D3(BJ)": -0.92, "rev-vdW-DF2": -0.91, "RPBE": -0.3, "ωB97M-V on a cluster": -0.89}, {"member": "none", "note": "Its own record lists a doubt.", "r²SCAN+rVV10": -0.54, "HSE06-D3(BJ)": -0.5, "rev-vdW-DF2": -0.49, "RPBE": -0.16, "ωB97M-V on a cluster": -0.48}], "agreement": {"margin": 0.03, "all methods but RPBE and ωB97M-V on a cluster": {"on_each_member's_sign": {"agree": 2, "disagree": 0}, "on_each_pair's_order": {"agree": 1, "disagree": 0}}, "all methods": {"on_each_member's_sign": {"agree": 2, "disagree": 0}, "on_each_pair's_order": {"agree": 1, "disagree": 0}}, "HSE06-D3(BJ) against r²SCAN+rVV10": {"on_each_member's_sign": {"agree": 2, "disagree": 0}, "on_each_pair's_order": {"agree": 1, "disagree": 0}, "mean_difference": 0.065, "mean_absolute_difference_as_percent_of_the_mean_size": 8.4, "mean_absolute_difference_in_changes_between_members_as_percent_of_their_mean_size": 10.6}, "rev-vdW-DF2 against r²SCAN+rVV10": {"on_each_member's_sign": {"agree": 2, "disagree": 0}, "on_each_pair's_order": {"agree": 1, "disagree": 0}, "mean_difference": 0.075, "mean_absolute_difference_as_percent_of_the_mean_size": 9.7, "mean_absolute_difference_in_changes_between_members_as_percent_of_their_mean_size": 10.6}, "RPBE against r²SCAN+rVV10": {"on_each_member's_sign": {"agree": 2, "disagree": 0}, "on_each_pair's_order": {"agree": 1, "disagree": 0}, "mean_difference": 0.545, "mean_absolute_difference_as_percent_of_the_mean_size": 70.3, "mean_absolute_difference_in_changes_between_members_as_percent_of_their_mean_size": 70.2}, "ωB97M-V on a cluster against r²SCAN+rVV10": {"on_each_member's_sign": {"agree": 2, "disagree": 0}, "on_each_pair's_order": {"agree": 1, "disagree": 0}, "mean_difference": 0.09, "mean_absolute_difference_as_percent_of_the_mean_size": 11.6, "mean_absolute_difference_in_changes_between_members_as_percent_of_their_mean_size": 12.8}}}, {"quantity": "the reaction energy, in eV", "methods_and_checks": ["Plane-wave PAW DFT on slabs in VASP 6.6.1, with no zero-point terms. A learned potential proposed the structures, r²SCAN+rVV10 converged them, and any other method is a single point on those. Where 17 saddles from the same search were set against experiments, mostly for small molecules on silicon and metals, r²SCAN+rVV10's energy from the gas was off by 0.38 eV on average (70% of their mean size), and too low in 16. Against seven measured activation energies of eliminations from silanes, halodisilanes and germanes in the gas, r²SCAN+rVV10 with zero-point terms was off by 0.18 eV on average (8%), and missed our mark on the changes between like reactions (0.28 eV off, or about 100% of their mean size). On those molecules ωB97M-V (7%) and CCSD(T) (5%) met our marks. The highest step of one atom's removal didn't predict the measured activation energies of eight whole etches of Si and SiO₂, and missed our mark. Three of those, all by halogens or their atoms, had a stage for which no path to a stable product was found, and the other five were off by 0.8 eV on average (about 80%). These checks, and any counts of repeated searches, are from calculations in our DFT code, another code. The quickest 26 of 28 steps that were searched afresh in both codes had the same sort of outcome, though in one a search found only a part of the path. Their r²SCAN+rVV10 barriers and other energies differed by a mean 0.018 eV (under 2%), and by at most 0.05 eV but for two reaction energies (0.13 and 0.28 eV), whose searches probably found different products. The other 2 weren't compared. RPBE has no dispersion term, so can put a state that dispersion binds, as it does a large adsorbed molecule, far too high. The methods' agreement is therefore also counted without it. A value “on a cluster” is a hybrid's on the slab, corrected to the named method on a cluster that is cut from it, and so isn't independent of that hybrid's. A relay comes back unchanged, so it can't change this energy. Any differences here only show which forms of the surface and the product each case's search found."], "members": [{"member": "H₂O", "note": "Its own record lists a doubt. It's to the lowest product found. The path's own is -0.38 eV in r²SCAN+rVV10.", "r²SCAN+rVV10": -0.44, "HSE06-D3(BJ)": -0.25, "rev-vdW-DF2": -0.34, "RPBE": 0.1}, {"member": "none", "note": "Its own record lists a doubt. It's to the lowest product found. The path's own is -0.38 eV in r²SCAN+rVV10.", "r²SCAN+rVV10": -0.44, "HSE06-D3(BJ)": -0.25, "rev-vdW-DF2": -0.34, "RPBE": 0.1}], "agreement": {"margin": 0.03, "all methods but RPBE": {"on_each_member's_sign": {"agree": 2, "disagree": 0}, "on_each_pair's_order": {"agree": 0, "disagree": 0, "too_close_to_tell": 1}}, "all methods": {"on_each_member's_sign": {"agree": 0, "disagree": 2}, "on_each_pair's_order": {"agree": 0, "disagree": 0, "too_close_to_tell": 1}}, "HSE06-D3(BJ) against r²SCAN+rVV10": {"on_each_member's_sign": {"agree": 2, "disagree": 0}, "on_each_pair's_order": {"agree": 0, "disagree": 0, "too_close_to_tell": 1}, "mean_difference": 0.19, "mean_absolute_difference_as_percent_of_the_mean_size": 43.2, "mean_absolute_difference_in_changes_between_members_as_percent_of_their_mean_size": null}, "rev-vdW-DF2 against r²SCAN+rVV10": {"on_each_member's_sign": {"agree": 2, "disagree": 0}, "on_each_pair's_order": {"agree": 0, "disagree": 0, "too_close_to_tell": 1}, "mean_difference": 0.1, "mean_absolute_difference_as_percent_of_the_mean_size": 22.7, "mean_absolute_difference_in_changes_between_members_as_percent_of_their_mean_size": null}, "RPBE against r²SCAN+rVV10": {"on_each_member's_sign": {"agree": 0, "disagree": 2}, "on_each_pair's_order": {"agree": 0, "disagree": 0, "too_close_to_tell": 1}, "mean_difference": 0.54, "mean_absolute_difference_as_percent_of_the_mean_size": 122.7, "mean_absolute_difference_in_changes_between_members_as_percent_of_their_mean_size": null}}}]}